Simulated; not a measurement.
{"formula": "Ce2Pd2In", "space_group": "P4/mbm", "property": "a calculation that gave no result", "of": {"calculation": "magnetocrystalline anisotropy", "settings": {"functional": "r2SCAN", "self-consistent": false}}, "method": {"name": "magnetocrystalline anisotropy, for the crystal as relaxed in r²SCAN", "program": "dft"}, "notes": ["The remaining notes are on the crystal's structure and ground state.", "r²SCAN leaves the 4f electron of trivalent Ce at the Fermi level, which can make an insulator a metal. A partly filled 4f shell has several states in r²SCAN, and a calculation can end in one that is up to 0.1 eV per atom above the lowest.", "r²SCAN can give a metal moments that are too large, or that the real one lacks, and can choose the wrong order."], "caution": "The crystal's structure or ground state is in some doubt; see the notes after the results.", "structure": {"cell": {"a": 7.807, "c": 3.867}, "sites": [["Ce", "4g", 0.1751, 0.6751, 0], ["Pd", "4h", 0.3705, 0.8705, 0.5], ["In", "2b", 0, 0, 0.5]], "relaxed_in": "r²SCAN", "starting_structure": "a calculated one from the Materials Project"}, "ground_state": {"method": "r²SCAN", "program": "dft", "energy_above_hull_meV_per_atom": 23, "magnetic_order": "ferromagnetic", "kind_of_order_is_decided_in_this_method": false}, "notes_on_the_results": {"notes": ["The anisotropy is not settled, since the spins' response to spin–orbit coupling could not be solved.", "The remaining notes are on the crystal's structure and ground state.", "The crystal lies 23 meV per atom above another structure of this formula, one from the Materials Project in space group P4/mbm, which starts out like this one and relaxes to a lower minimum.", "The magnetic order is undecided, since the runs disagree on how the lowest states rank.", "The magnetic order is in doubt, since the runs that ranked the orders may have filled the orbitals differently.", "An earlier run with moments ended about 24 meV per atom below the ground state that is given, in a state of the electrons that the final runs didn't find again. So the crystal's energy is probably too high by about that, and the differences between its magnetic orders are in doubt."]}, "run_times": {"this_calculation": ["r²SCAN single point with force-theorem magnetic anisotropy, stopped by an error (10 atoms, 250 k-points, spin-polarised): 92 s on 16 vCPUs (AMD EPYC)."]}}